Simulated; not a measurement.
{"formula": "Y2FeGa", "space_group": "P4/mmm", "property": "orbital make-up of the electronic states", "method": {"name": "r²SCAN, with Löwdin's projections of the states", "program": "our DFT code", "known_error": "In our tests on 61 crystals, our DFT code and VASP agreed within 0.05 eV on a centre and 1 point on a share nine times in ten, but another choice of orbitals often changes a share by 10 to 60% of itself, and typically moves a centre by 0.1 eV, or by 0.3 for an early metal's d and 0.7 for a metal's p."}, "notes": ["Our DFT code projects the states on free atoms' orbitals, made orthogonal by Löwdin's method, and our own script averages over energy, so counts and shares are approximate.", "A shell's centre is the mean energy of the middle 80% of its filled states, over all its element's atoms, and its marks are the means around their 10% and 90% points. Its count includes its share of the bonds, so a formally empty shell has one too.", "Energies are from the Fermi level, and states are counted down to −12 eV, or −17 for Y 4d, Ga 4s and Ga 4p. A shell may have gaps between its marks, so its centre is a mean and needn't be a level. Weight in a distant band can pull a mark far out, and the centre too.", "Densities of states are of both spins, and are converged to about 5%, except beside narrow peaks and in dips. Those at the Fermi level are averaged over about 0.1 eV, so beside a steep edge they take in its tail.", "The rest of the states lies in shells that aren't named, such as most elements' outer s, or in no orbital, as between the atoms. Most metals' empty p shells aren't projected on, so their neighbours' counts and shares take in part of that weight.", "The d shell of Y is wide enough to take in part of the neighbours' states, so its weight in the filled states and at the Fermi level can be too high.", "The remaining notes are on the crystal's structure and ground state.", "r²SCAN puts the magnetic metals Cr, Fe and Co too low in energy beside many of their compounds, so one that has been made can seem unstable, most of all where that element is among its competing phases.", "r²SCAN can give a metal moments that are too large, or that the real one lacks, and can choose the wrong order."], "caution": "The crystal's structure or ground state is in some doubt; see the notes after the results.", "values": {"filled_shells": {"Y 4d": {"electrons_per_atom": 2.2, "centre_eV": -1.73, "lower_mark_eV": -4.6, "upper_mark_eV": -0.4}, "Fe 3d": {"electrons_per_atom": 6.7, "centre_eV": -2.17, "lower_mark_eV": -3.3, "upper_mark_eV": -0.4}, "Ga 4s": {"electrons_per_atom": 1.2, "centre_eV": -6.21, "lower_mark_eV": -7.5, "upper_mark_eV": -3.7}, "Ga 4p": {"electrons_per_atom": 2.3, "centre_eV": -1.78, "lower_mark_eV": -4.5, "upper_mark_eV": -0.4}}, "states_at_the_fermi_level_per_eV_per_atom": 0.8, "mean_states_per_eV_per_atom_in_ranges_from_the_fermi_level": {"−1.5 to 0 eV": 0.98, "−0.3 to 0 eV": 0.89, "0 to 0.3 eV": 0.68, "0 to 1.5 eV": 0.61}, "shares_at_the_fermi_level_percent": {"Fe 3d": 41, "Y 4d": 37, "Ga 4p": 12, "Ga 4s": 1, "the rest": 9}, "states_at_the_fermi_level_per_eV_per_atom_of_its_element": {"Y 4d": 0.59, "Fe 3d": 1.33, "Ga 4s": 0.022, "Ga 4p": 0.39}}, "structure": {"cell": {"a": 3.493, "c": 7.239}, "sites": [["Y", "2g", 0, 0, 0.2431], ["Fe", "1c", 0.5, 0.5, 0], ["Ga", "1d", 0.5, 0.5, 0.5]], "relaxed_in": "r²SCAN", "starting_structure": "a calculated one from the Alexandria database"}, "ground_state": {"method": "r²SCAN", "program": "our DFT code", "energy_above_hull_meV_per_atom": 190, "magnetic_order": "antiferromagnetic", "kind_of_order_is_decided_in_this_method": false}, "notes_on_the_results": {"notes": ["Within 1.5 eV of the Fermi level the density of states, per eV and atom and averaged over about 0.1 eV, is highest (1.40) at −0.55 eV. It stays above half of that from −0.88 to +0.08 eV. Within 1.5 eV of the Fermi level it is lowest (0.45) at +1.10 eV.", "The remaining notes are on the crystal's structure and ground state.", "The magnetic order is undecided, since the lowest states are too close to rank with confidence."]}, "run_times": {"this_property": ["Our DFT code, r²SCAN single point with density of states (8 atoms, 300 k-points, 1,805-point k-mesh for the density of states, spin-polarised): 42 s on 16 vCPUs (Intel Xeon)."]}}